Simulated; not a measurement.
{"property": "migration barrier of a dopant or an impurity", "host": "InGaAs2", "host_structure": "ordered zinc-blende", "guest": "Sn", "defect": "interstitial Sn", "charge": 2, "unpaired_electrons": 0, "choice_of_charge": "A rough first look in r²SCAN tried the charges +4, +2 and 0. This one was taken as the lowest of those over part of the gap. It needn't be the stable one at a given Fermi level.", "definition": "The highest point of the lowest path that was found on which the guest can travel without end in at least one direction, counted from the defect's lowest form (a form is a relaxed local minimum), at a fixed charge and spin. As for diffusion in equilibrium, the path needn't pass through that form, though a guest that starts there has to get out of it first. The guest may take a host atom's site while that atom stays beside it (within 3.3 Å for the lowest form, unless the path has a lower one, and about 4.7 Å on the way, or 0.3 Å more in the larger cell). It leaves out the energy to form the defect, and any trapping at others.", "method": "Plane-wave PAW DFT in our DFT code, on the host's r²SCAN lattice, with the supercell fixed and all atoms free. Forms were relaxed from many starts and joined by climbing-image elastic bands, in r²SCAN at 420 eV, in 64 sites with 2×2×2 k-points. The search then went on from its low forms and hops in 144 sites with one mean-value k-point. In all it took 165 relaxations and 118 bands in r²SCAN. r²SCAN's barrier is from single points on the deciding structures, at 520 eV with 2×2×2 k-points. HSE06's adds to each of those the change from r²SCAN to HSE06 in the 64-site cell, where both relaxed the forms and the bands. HSE06 had no search of its own. The barrier has no spin polarisation. Single points at 420 eV, with the searches' k-points, then tested the lowest form and the highest saddle against r²SCAN's triplet and, if that lay under 2.5 eV above, against a start with opposite spins. Warnings about magnetism can come from those. A charged cell has a uniform background, and no correction, which would nearly cancel in a barrier. There is no zero-point, thermal, spin–orbit or added dispersion term.", "known_errors": "Against measured barriers of interstitials, r²SCAN missed 13 in covalent semiconductors, mostly silicon, by 0.11 eV on average (at worst 0.75 too low); 5 of H, Li and He in TiO₂, SnO₂ and In₂O₃ by 0.42 eV on average (at worst 1.15 too low); and 10 loosely measured ones, most in nitrides, by 0.43 eV on average (at worst 1.15 too low). HSE06 did about as well. None was of a halogen or in HfO₂, ZrO₂ or Al₂O₃, and a measured barrier can include trapping or be along a harder direction. The search can miss a lower form or path. A second one, with other random starts and twice the effort, moved 3 of 97 barriers by over 0.1 eV. VASP, on the same structures, came within 0.02 eV of 18 r²SCAN barriers of closed-shell defects in hosts with a gap, on average, and 0.11 at worst.", "doubts": ["Some of these results are doubtful; see the notes after them."], "migration_barrier_eV": {"r2SCAN": 0.89, "HSE06": 0.94}, "r2SCAN_barrier_is_for_travel": "within the (0 0 1) plane", "directions": {"about": "These are r²SCAN's as relaxed, and those by extent count from form A. Directions and planes are in the conventional cell, and stand for their equivalents, which together may span more dimensions than one path does. All but the lowest had a lighter search, and so are upper bounds.", "r2SCAN_barriers_by_extent_of_travel_eV": {"within the (0 0 1) plane": 0.9, "in all three dimensions": 0.95}, "if_it_never_rests_on_a_host_site": {"r2SCAN_barrier_eV": 0.74, "from_a_form_whose_r2SCAN_energy_is_eV": 0.17, "which_is": "Sn between the sites. Nearest to the guest are 2 Ga at 2.82 Å, 6 As at 2.86 to 3.13 Å and 2 In at 2.93 Å."}}, "path": {"about": "Structures and energies here are r²SCAN's as relaxed, before the final single points, and energies count from form A. A letter stands for all of a form's copies by symmetry, and a hop may be taken either way. Up to five of the lowest forms are listed, with those on the path. Other atoms than those named may lie well off their sites.", "forms": {"A": {"r2SCAN_energy_eV": 0.0, "is": "Sn on a site of Ga, with a displaced Ga atom 2.8 Å from it. Nearest to the guest are 4 As at 2.63 to 2.69 Å and 1 Ga at 2.84 Å."}, "B": {"r2SCAN_energy_eV": 0.04, "is": "Sn on a site of Ga, with a displaced Ga atom 3.1 Å from it. Nearest to the guest are 4 As at 2.62 to 2.73 Å and 1 Ga at 3.15 Å."}, "C": {"r2SCAN_energy_eV": 0.17, "is": "Sn between the sites. Nearest to the guest are 2 Ga at 2.82 Å, 6 As at 2.86 to 3.13 Å and 2 In at 2.93 Å."}, "D": {"r2SCAN_energy_eV": 0.26, "is": "Sn between the sites. Nearest to the guest are 4 As at 2.76 Å, 2 Ga at 3.09 Å and 4 In at 3.13 Å."}, "E": {"r2SCAN_energy_eV": 0.57, "is": "Sn 0.6 Å from a site of Ga, with a displaced Ga atom 2.5 Å from it. Nearest to the guest are 1 Ga at 2.51 Å and 3 As at 2.59 to 2.62 Å."}, "F": {"r2SCAN_energy_eV": 0.8, "is": "Sn between the sites, with a displaced As atom 2.6 Å from it. Nearest to the guest are 1 As at 2.56 Å, 1 Ga at 2.74 Å, 2 As at 2.91 to 2.94 Å, 1 Ga at 3.01 Å and 1 In at 3.11 Å."}}, "hops": [{"hop": 1, "between": ["C", "F"], "largest_moves": "Sn by 2.3 Å and As by 1.5 Å", "r2SCAN_energies_along_it_eV": [0.17, 0.3, 0.45, 0.63, 0.83, 0.9, 0.86, 0.79], "is_the_highest": true}, {"hop": 2, "between": ["F", "C"], "largest_moves": "Sn by 2.2 Å and As by 1.5 Å", "r2SCAN_energies_along_it_eV": [0.8, 0.86, 0.86, 0.8, 0.64, 0.44, 0.35, 0.25, 0.17]}], "a_sequence_of_hops_that_repeats": [1, 2], "at_the_highest_saddle": "Nearest to the guest are 1 As at 2.51 Å, 1 Ga at 2.67 Å, 1 As at 2.93 Å and 1 In at 2.96 Å.", "r2SCAN_top_of_the_lowest_path_found_that_passes_through_A_as_relaxed_eV": 0.95}, "r2SCAN_as_relaxed_by_sites_in_the_supercell_eV": {"64": 0.92, "144": 0.9, "64, for the larger cell's form and saddle": 0.92}, "structures": {"about": "The cells are the host's r²SCAN ones. The atoms are those within 4.5 Å of the guest, in Å from it, as r²SCAN relaxed them. The saddle needn't lie beside the lowest form.", "space_group": "P-4m2 (115)", "conventional_cell_ang": [[4.153, 0.0, 0.0], [0.0, 4.153, 0.0], [0.0, 0.0, 5.924]], "supercell_ang": [[12.458, 0.0, 11.847], [0.0, 12.458, 11.847], [0.0, -12.458, 11.847]], "lowest_form": ["Sn 0.00 0.00 0.00", "As -2.20 0.00 -1.44", "As 0.06 2.23 1.50", "As 0.06 -2.23 1.50", "As 2.27 0.00 -1.44", "Ga 2.35 0.00 1.60", "Ga -4.17 0.00 0.09", "In -2.02 -2.14 -2.96", "In -2.02 2.14 -2.96", "Ga 0.06 -4.23 0.02", "Ga 0.06 4.24 0.02", "In -2.06 2.09 3.06", "In -2.07 -2.09 3.06", "In 2.16 2.15 -2.97", "In 2.16 -2.15 -2.97", "Ga 4.44 0.00 -0.06", "In 2.18 2.28 3.18", "In 2.17 -2.29 3.18"], "highest_saddle": ["Sn 0.00 0.00 0.00", "As -1.08 1.93 1.19", "Ga -1.00 -1.99 -1.47", "As 2.84 0.65 0.26", "In 1.26 0.95 2.50", "As 1.10 -1.54 -2.68", "Ga -1.12 3.10 -1.07", "Ga 3.07 -1.49 -1.14", "As -1.10 -3.63 0.32", "As 0.93 2.78 -2.43", "As 0.96 -1.40 3.55", "In -3.29 0.77 2.02", "In 1.00 -3.46 1.89", "As -3.16 -1.36 -2.42", "In 0.95 0.70 -4.07", "Ga 2.99 2.82 -1.06"]}, "notes_on_the_results": {"doubts": ["In r²SCAN a form with the displaced host atom further from the guest, or the host further rearranged, lies up to 0.1 eV below the lowest compact form. It isn't the zero here, so the barrier may be too low by that much, or the defect may break up before it travels."]}, "warnings_in_any_run_including_those_set_aside": {"cutoff_below_recommended": "The cutoff of 420 eV is below the recommended 500 eV.", "neb_end_point": "The first end point is at least 0.035 eV higher than another geometry on the same side of the energy maximum, so the barrier from this end point is underestimated.", "lost_moment": "An atom or the cell lost its initial magnetic moment."}, "run_times": ["a first look at one charge, with several r²SCAN relaxations side by side, in our DFT code (65 atoms): 799 s on 16 vCPUs (AMD EPYC).", "a stretch of the search, which is many r²SCAN relaxations and elastic bands, in our DFT code, 11 runs (65 to 145 atoms): 3,475 to 6,988 s each on 16 vCPUs (AMD EPYC).", "r²SCAN single point, in our DFT code, 2 runs (65 atoms): 90 s each on 16 vCPUs (AMD EPYC).", "r²SCAN single point, at the higher cutoff and on the finer mesh, in our DFT code, 9 runs (145 atoms): 241 to 308 s each on 16 vCPUs (AMD EPYC).", "relaxations in r²SCAN and then in HSE06, in our DFT code, 3 runs (65 atoms): 285 to 423 s each on 16 vCPUs (AMD EPYC).", "elastic bands in r²SCAN and then in HSE06, with their ends' relaxations, in our DFT code, 6 runs (65 atoms): 1,281 to 2,294 s each on 16 vCPUs (AMD EPYC).", "elastic bands in r²SCAN and then in HSE06, with their ends' relaxations, in our DFT code (65 atoms): 1,468 s on 32 vCPUs (AMD EPYC).", "HSE06 single point, in our DFT code (65 atoms): 339 s on 16 vCPUs (AMD EPYC).", "r²SCAN single points that test a closed shell against spin-polarised states, in our DFT code (145 atoms): 613 s on 16 vCPUs (AMD EPYC).", "r²SCAN and HSE06 single points that test a closed shell against spin-polarised states, in our DFT code, 2 runs (65 atoms): 1,920 to 2,109 s each on 16 vCPUs (AMD EPYC)."]}